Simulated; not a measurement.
{"material": "amorphous La₂O₃ on GaN", "family": "amorphous insulators on GaN and silicon carbide", "design": {"channel": "GaN", "host": "La", "guest": null, "share": 0.3, "nitrogen": 0}, "what": "one periodic stack of amorphous La₂O₃ and GaN(0001), with two interfaces", "formula": "Ga120La38H18N120O66", "method": "Quenched from the melt with the learned potential PET-MAD, and partly relaxed in r²SCAN with the channel's inner planes held. The barriers use this stack's line-up, HSE06 edges for the channel, and dielectric-dependent PBE0 edges for the vibrating glass. The channel is two mirrored halves, whose backs are capped with hydrogen and face each other across a gap.", "check_against_measurements": {"summary": "Barriers for holes were compared with 18 photoemission values from three groups, mostly of simple oxides on GaN. A change of insulator within one group's values was 0.63 eV off, against 1.03 eV for predicting no change, but among the metal oxides alone it was hardly better than predicting no change. Barriers for electrons failed the same check (1.6 eV off, no better than no change), and oxynitrides, the interface's own dipole and the other properties are unchecked.", "properties": {"barrier for holes": {"bar": "missed, with an error in a change of 0.63 eV, where 0.5 was allowed and predicting no change gives 1.03", "least_change_taken_as_resolved": "0.65 eV"}}, "failed": {"barrier for electrons": "an error in a change of 1.63 eV, against a bar of 0.50 and 1.60 for predicting no change"}}, "caveats": ["The hybrid's gaps of these glasses can miss those of real films by about 2 eV either way. Silica's is 9.9 eV against a measured 8.9 (Afanas'ev and Stesmans, 2000), and MgO's barriers on GaN are 2.3 eV for holes and 0.1 for electrons, against a measured 1.2 and 2.8 (Supardan and colleagues, 2019)."], "caution": "Some of these results are doubtful; see the notes after them.", "against_photoemission": "In this design's mean, the barrier for holes is 0.65 eV below one group's measured value.", "quench_ps": 13.8, "barriers_ev": {"electrons": 1.684, "holes": 0.228}, "r2scan_gap_at_one_k_point_ev": 2.136, "largest_force_left_ev_angstrom": 0.244, "structure_from_learned_potential": {"lattice_angstrom": [[9.567, 5.524, 0.0], [-9.567, 5.524, 0.0], [0.0, 0.0, 48.514]], "sites_fractional": [["Ga", 0.0053, 0.5026, 0.568], ["Ga", 0.1661, 0.8315, 0.5772], ["Ga", 0.999, 0.0025, 0.5803], ["Ga", 0.1741, 0.3341, 0.5807], ["Ga", 0.3378, 0.6688, 0.5806], ["Ga", 0.3338, 0.1627, 0.5783], ["Ga", 0.4994, 0.4959, 0.5807], ["Ga", 0.6683, 0.8344, 0.5816], ["Ga", 0.5075, 0.0076, 0.5786], ["Ga", 0.6814, 0.3466, 0.5775], ["Ga", 0.8315, 0.6641, 0.5689], ["Ga", 0.842, 0.1777, 0.5795], ["N", 0.1737, 0.6693, 0.5641], ["N", 0.3345, 0.9967, 0.565], ["N", 0.167, 0.1657, 0.5658], ["N", 0.3369, 0.5021, 0.5662], ["N", 0.5033, 0.8356, 0.5666], ["N", 0.5032, 0.3324, 0.5657], ["N", 0.6645, 0.6661, 0.5658], ["N", 0.833, 0.003, 0.5667], ["N", 0.6742, 0.175, 0.5652], ["N", 0.8418, 0.5051, 0.5604], ["N", 0.9994, 0.8351, 0.5648], ["N", 0.0095, 0.337, 0.5644], ["Ga", 0.1709, 0.6696, 0.5235], ["Ga", 0.3348, 0.0007, 0.5248], ["Ga", 0.1669, 0.1668, 0.5254], ["Ga", 0.3332, 0.5, 0.5258], ["Ga", 0.5005, 0.8337, 0.5258], ["Ga", 0.4998, 0.3333, 0.5254], ["Ga", 0.6626, 0.6667, 0.5244], ["Ga", 0.8328, 0.9998, 0.5259], ["Ga", 0.6676, 0.1673, 0.525], ["Ga", 0.8321, 0.4986, 0.521], ["Ga", 0.0023, 0.8365, 0.5238], ["Ga", 0.0011, 0.3302, 0.5237], ["N", 0.0, 0.5, 0.5116], ["N", 0.1667, 0.8333, 0.5116], ["N", 0.0, 0.0, 0.5116], ["N", 0.1667, 0.3333, 0.5116], ["N", 0.3333, 0.6667, 0.5116], ["N", 0.3333, 0.1667, 0.5116], ["N", 0.5, 0.5, 0.5116], ["N", 0.6667, 0.8333, 0.5116], ["N", 0.5, 0.0, 0.5116], ["N", 0.6667, 0.3333, 0.5116], ["N", 0.8333, 0.6667, 0.5116], ["N", 0.8333, 0.1667, 0.5116], ["Ga", 0.0, 0.5, 0.4713], ["Ga", 0.1667, 0.8333, 0.4713], ["Ga", 0.0, 0.0, 0.4713], ["Ga", 0.1667, 0.3333, 0.4713], ["Ga", 0.3333, 0.6667, 0.4713], ["Ga", 0.3333, 0.1667, 0.4713], ["Ga", 0.5, 0.5, 0.4713], ["Ga", 0.6667, 0.8333, 0.4713], ["Ga", 0.5, 0.0, 0.4713], ["Ga", 0.6667, 0.3333, 0.4713], ["Ga", 0.8333, 0.6667, 0.4713], ["Ga", 0.8333, 0.1667, 0.4713], ["N", 0.1667, 0.6667, 0.4581], ["N", 0.3333, 1.0, 0.4581], ["N", 0.1667, 0.1667, 0.4581], ["N", 0.3333, 0.5, 0.4581], ["N", 0.5, 0.8333, 0.4581], ["N", 0.5, 0.3333, 0.4581], ["N", 0.6667, 0.6667, 0.4581], ["N", 0.8333, 1.0, 0.4581], ["N", 0.6667, 0.1667, 0.4581], ["N", 0.8333, 0.5, 0.4581], ["N", 0.0, 0.8333, 0.4581], ["N", 1.0, 0.3333, 0.4581], ["Ga", 0.1667, 0.6667, 0.4177], ["Ga", 0.3333, 1.0, 0.4177], ["Ga", 0.1667, 0.1667, 0.4177], ["Ga", 0.3333, 0.5, 0.4177], ["Ga", 0.5, 0.8333, 0.4177], ["Ga", 0.5, 0.3333, 0.4177], ["Ga", 0.6667, 0.6667, 0.4177], ["Ga", 0.8333, 1.0, 0.4177], ["Ga", 0.6667, 0.1667, 0.4177], ["Ga", 0.8333, 0.5, 0.4177], ["Ga", 0.0, 0.8333, 0.4177], ["Ga", 1.0, 0.3333, 0.4177], ["N", 0.0, 0.5, 0.4045], ["N", 0.1667, 0.8333, 0.4045], ["N", 0.0, 0.0, 0.4045], ["N", 0.1667, 0.3333, 0.4045], ["N", 0.3333, 0.6667, 0.4045], ["N", 0.3333, 0.1667, 0.4045], ["N", 0.5, 0.5, 0.4045], ["N", 0.6667, 0.8333, 0.4045], ["N", 0.5, 0.0, 0.4045], ["N", 0.6667, 0.3333, 0.4045], ["N", 0.8333, 0.6667, 0.4045], ["N", 0.8333, 0.1667, 0.4045], ["Ga", 0.0, 0.5, 0.3642], ["Ga", 0.1667, 0.8333, 0.3642], ["Ga", 0.0, 0.0, 0.3642], ["Ga", 0.1667, 0.3333, 0.3642], ["Ga", 0.3333, 0.6667, 0.3642], ["Ga", 0.3333, 0.1667, 0.3642], ["Ga", 0.5, 0.5, 0.3642], ["Ga", 0.6667, 0.8333, 0.3642], ["Ga", 0.5, 0.0, 0.3642], ["Ga", 0.6667, 0.3333, 0.3642], ["Ga", 0.8333, 0.6667, 0.3642], ["Ga", 0.8333, 0.1667, 0.3642], ["N", 0.1667, 0.6667, 0.351], ["N", 0.3333, 1.0, 0.351], ["N", 0.1667, 0.1667, 0.351], ["N", 0.3333, 0.5, 0.351], ["N", 0.5, 0.8333, 0.351], ["N", 0.5, 0.3333, 0.351], ["N", 0.6667, 0.6667, 0.351], ["N", 0.8333, 1.0, 0.351], ["N", 0.6667, 0.1667, 0.351], ["N", 0.8333, 0.5, 0.351], ["N", 0.0, 0.8333, 0.351], ["N", 1.0, 0.3333, 0.351], ["H", 0.3333, 1.0, 0.33], ["H", 0.1667, 0.1667, 0.33], ["H", 0.3333, 0.5, 0.33], ["H", 0.5, 0.8333, 0.33], ["H", 0.6667, 0.6667, 0.33], ["H", 0.6667, 0.1667, 0.33], ["H", 0.8333, 0.5, 0.33], ["H", 0.0, 0.8333, 0.33], ["H", 1.0, 0.3333, 0.33], ["Ga", 0.0012, 0.4953, 0.9993], ["Ga", 0.1716, 0.8409, 0.9997], ["Ga", 0.9966, 0.9961, 0.9987], ["Ga", 0.1671, 0.328, 0.9953], ["Ga", 0.3311, 0.671, 0.9994], ["Ga", 0.336, 0.169, 0.9989], ["Ga", 0.5016, 0.5012, 0.0079], ["Ga", 0.6672, 0.8317, 0.0001], ["Ga", 0.5005, 0.0034, 0.0127], ["Ga", 0.6711, 0.3311, 0.0003], ["Ga", 0.8431, 0.6626, 0.9989], ["Ga", 0.8268, 0.155, 0.9994], ["N", 0.1649, 0.6678, 0.0128], ["N", 0.334, 0.0049, 0.015], ["N", 0.1667, 0.1651, 0.0118], ["N", 0.3322, 0.5014, 0.0118], ["N", 0.5001, 0.833, 0.0143], ["N", 0.5038, 0.3344, 0.0135], ["N", 0.6728, 0.6665, 0.0127], ["N", 0.8314, 0.9945, 0.0138], ["N", 0.6702, 0.168, 0.0157], ["N", 0.8361, 0.496, 0.0136], ["N", 0.002, 0.8333, 0.0131], ["N", 0.9996, 0.3253, 0.0112], ["Ga", 0.1655, 0.6668, 0.0531], ["Ga", 0.3292, 0.0002, 0.0553], ["Ga", 0.1658, 0.1667, 0.0524], ["Ga", 0.33, 0.4991, 0.0537], ["Ga", 0.5001, 0.8297, 0.055], ["Ga", 0.5004, 0.3312, 0.0543], ["Ga", 0.6703, 0.6687, 0.0541], ["Ga", 0.8341, 0.0, 0.0536], ["Ga", 0.6713, 0.1706, 0.0556], ["Ga", 0.8346, 0.5003, 0.0534], ["Ga", 0.0001, 0.8338, 0.0531], ["Ga", 0.0005, 0.3323, 0.0523], ["N", 0.0, 0.5, 0.0667], ["N", 0.1667, 0.8333, 0.0667], ["N", 0.0, 0.0, 0.0667], ["N", 0.1667, 0.3333, 0.0667], ["N", 0.3333, 0.6667, 0.0667], ["N", 0.3333, 0.1667, 0.0667], ["N", 0.5, 0.5, 0.0667], ["N", 0.6667, 0.8333, 0.0667], ["N", 0.5, 0.0, 0.0667], ["N", 0.6667, 0.3333, 0.0667], ["N", 0.8333, 0.6667, 0.0667], ["N", 0.8333, 0.1667, 0.0667], ["Ga", 0.0, 0.5, 0.1071], ["Ga", 0.1667, 0.8333, 0.1071], ["Ga", 0.0, 0.0, 0.1071], ["Ga", 0.1667, 0.3333, 0.1071], ["Ga", 0.3333, 0.6667, 0.1071], ["Ga", 0.3333, 0.1667, 0.1071], ["Ga", 0.5, 0.5, 0.1071], ["Ga", 0.6667, 0.8333, 0.1071], ["Ga", 0.5, 0.0, 0.1071], ["Ga", 0.6667, 0.3333, 0.1071], ["Ga", 0.8333, 0.6667, 0.1071], ["Ga", 0.8333, 0.1667, 0.1071], ["N", 0.1667, 0.6667, 0.1203], ["N", 0.3333, 1.0, 0.1203], ["N", 0.1667, 0.1667, 0.1203], ["N", 0.3333, 0.5, 0.1203], ["N", 0.5, 0.8333, 0.1203], ["N", 0.5, 0.3333, 0.1203], ["N", 0.6667, 0.6667, 0.1203], ["N", 0.8333, 1.0, 0.1203], ["N", 0.6667, 0.1667, 0.1203], ["N", 0.8333, 0.5, 0.1203], ["N", 0.0, 0.8333, 0.1203], ["N", 1.0, 0.3333, 0.1203], ["Ga", 0.1667, 0.6667, 0.1606], ["Ga", 0.3333, 1.0, 0.1606], ["Ga", 0.1667, 0.1667, 0.1606], ["Ga", 0.3333, 0.5, 0.1606], ["Ga", 0.5, 0.8333, 0.1606], ["Ga", 0.5, 0.3333, 0.1606], ["Ga", 0.6667, 0.6667, 0.1606], ["Ga", 0.8333, 1.0, 0.1606], ["Ga", 0.6667, 0.1667, 0.1606], ["Ga", 0.8333, 0.5, 0.1606], ["Ga", 0.0, 0.8333, 0.1606], ["Ga", 1.0, 0.3333, 0.1606], ["N", 0.0, 0.5, 0.1738], ["N", 0.1667, 0.8333, 0.1738], ["N", 0.0, 0.0, 0.1738], ["N", 0.1667, 0.3333, 0.1738], ["N", 0.3333, 0.6667, 0.1738], ["N", 0.3333, 0.1667, 0.1738], ["N", 0.5, 0.5, 0.1738], ["N", 0.6667, 0.8333, 0.1738], ["N", 0.5, 0.0, 0.1738], ["N", 0.6667, 0.3333, 0.1738], ["N", 0.8333, 0.6667, 0.1738], ["N", 0.8333, 0.1667, 0.1738], ["Ga", 0.0, 0.5, 0.2141], ["Ga", 0.1667, 0.8333, 0.2141], ["Ga", 0.0, 0.0, 0.2141], ["Ga", 0.1667, 0.3333, 0.2141], ["Ga", 0.3333, 0.6667, 0.2141], ["Ga", 0.3333, 0.1667, 0.2141], ["Ga", 0.5, 0.5, 0.2141], ["Ga", 0.6667, 0.8333, 0.2141], ["Ga", 0.5, 0.0, 0.2141], ["Ga", 0.6667, 0.3333, 0.2141], ["Ga", 0.8333, 0.6667, 0.2141], ["Ga", 0.8333, 0.1667, 0.2141], ["N", 0.1667, 0.6667, 0.2273], ["N", 0.3333, 1.0, 0.2273], ["N", 0.1667, 0.1667, 0.2273], ["N", 0.3333, 0.5, 0.2273], ["N", 0.5, 0.8333, 0.2273], ["N", 0.5, 0.3333, 0.2273], ["N", 0.6667, 0.6667, 0.2273], ["N", 0.8333, 1.0, 0.2273], ["N", 0.6667, 0.1667, 0.2273], ["N", 0.8333, 0.5, 0.2273], ["N", 0.0, 0.8333, 0.2273], ["N", 1.0, 0.3333, 0.2273], ["H", 0.3333, 1.0, 0.2484], ["H", 0.1667, 0.1667, 0.2484], ["H", 0.3333, 0.5, 0.2484], ["H", 0.5, 0.8333, 0.2484], ["H", 0.6667, 0.6667, 0.2484], ["H", 0.6667, 0.1667, 0.2484], ["H", 0.8333, 0.5, 0.2484], ["H", 0.0, 0.8333, 0.2484], ["H", 1.0, 0.3333, 0.2484], ["O", 0.7487, 0.0868, 0.7237], ["La", 0.9183, 0.2191, 0.8152], ["La", 0.5299, 0.941, 0.95], ["O", 0.9714, 0.9844, 0.9614], ["La", 0.3766, 0.8834, 0.8739], ["O", 0.9924, 0.9783, 0.6178], ["O", 0.1043, 0.4785, 0.8232], ["O", 0.1326, 0.7084, 0.8604], ["O", 0.5132, 0.8117, 0.7546], ["La", 0.2295, 0.442, 0.7851], ["O", 0.3046, 0.8744, 0.7159], ["O", 0.3374, 0.7035, 0.9623], ["O", 0.824, 0.4774, 0.7834], ["O", 0.7241, 0.1919, 0.8468], ["La", 0.7726, 0.0393, 0.876], ["La", 0.85, 0.3034, 0.9356], ["O", 0.3837, 0.8695, 0.8129], ["La", 0.0973, 0.4821, 0.6383], ["O", 0.1308, 0.8702, 0.7645], ["O", 0.33, 0.1418, 0.616], ["O", 0.87, 0.2217, 0.616], ["La", 0.0157, 0.9786, 0.7869], ["O", 0.6043, 0.3117, 0.7205], ["La", 0.715, 0.8563, 0.7337], ["La", 0.1722, 0.1478, 0.6462], ["O", 0.0818, 0.0893, 0.8821], ["O", 0.6298, 0.8105, 0.9629], ["O", 0.7732, 0.6259, 0.8553], ["O", 0.661, 0.8233, 0.6198], ["La", 0.9949, 0.6148, 0.7509], ["O", 0.3929, 0.116, 0.6706], ["La", 0.1395, 0.7142, 0.8143], ["O", 0.1914, 0.1987, 0.6955], ["O", 0.8403, 0.9919, 0.8314], ["O", 0.9793, 0.7941, 0.8164], ["La", 0.093, 0.6971, 0.9368], ["La", 0.3236, 0.9085, 0.6443], ["O", 0.9296, 0.4192, 0.7226], ["O", 0.5598, 0.5793, 0.9213], ["O", 0.3209, 0.0337, 0.8507], ["O", 0.2056, 0.8842, 0.9628], ["La", 0.1147, 0.9338, 0.7121], ["La", 0.7937, 0.7837, 0.936], ["O", 0.1962, 0.3387, 0.9578], ["La", 0.1452, 0.4984, 0.8708], ["O", 0.7041, 0.099, 0.7926], ["La", 0.4841, 0.6375, 0.6491], ["La", 0.6075, 0.856, 0.8074], ["O", 0.2729, 0.6833, 0.9063], ["O", 0.9961, 0.2937, 0.7694], ["O", 0.5535, 0.8447, 0.8579], ["La", 0.733, 0.2563, 0.7569], ["La", 0.5511, 0.304, 0.6377], ["O", 0.1307, 0.7893, 0.6138], ["La", 0.3647, 0.9059, 0.7632], ["La", 0.3322, 0.6503, 0.7166], ["O", 0.0107, 0.4871, 0.9613], ["La", 0.8008, 0.4648, 0.6901], ["O", 0.583, 0.0073, 0.9074], ["La", 0.7125, 0.0459, 0.6418], ["La", 0.0224, 0.2418, 0.7242], ["O", 0.9395, 0.3275, 0.8888], ["La", 0.7363, 0.6097, 0.8071], ["La", 0.98, 0.8575, 0.8663], ["O", 0.2041, 0.6376, 0.7677], ["O", 0.7762, 0.8398, 0.8897], ["O", 0.7631, 0.1073, 0.9636], ["O", 0.3283, 0.4641, 0.8802], ["O", 0.5277, 0.648, 0.7063], ["O", 0.1688, 0.329, 0.6185], ["O", 0.5071, 0.8945, 0.6691], ["O", 0.3686, 0.2147, 0.9044], ["La", 0.432, 0.3779, 0.709], ["O", 0.8612, 0.654, 0.9616], ["O", 0.4927, 0.1424, 0.7716], ["La", 0.5721, 0.6401, 0.8698], ["O", 0.741, 0.434, 0.6109], ["O", 0.5567, 0.3396, 0.8418], ["O", 0.7707, 0.8088, 0.7786], ["O", 0.0956, 0.9096, 0.6642], ["La", 0.2985, 0.232, 0.8618], ["La", 0.5387, 0.0827, 0.7001], ["O", 0.672, 0.3039, 0.9636], ["O", 0.9237, 0.7013, 0.7147], ["O", 0.5407, 0.624, 0.82], ["O", 0.3599, 0.1852, 0.9622], ["O", 0.5251, 0.0324, 0.6164], ["O", 0.0278, 0.8353, 0.9124], ["O", 0.496, 0.4868, 0.6181], ["O", 0.1433, 0.2171, 0.8079], ["O", 0.5806, 0.465, 0.6724], ["La", 0.1648, 0.0764, 0.9321], ["O", 0.2681, 0.4256, 0.7379], ["La", 0.5407, 0.3572, 0.9339], ["La", 0.3376, 0.5378, 0.9322], ["La", 0.9375, 0.7506, 0.6367], ["O", 0.9732, 0.5811, 0.6567], ["O", 0.256, 0.5334, 0.673], ["O", 0.6992, 0.233, 0.6673], ["La", 0.767, 0.4076, 0.8652], ["La", 0.5206, 0.1383, 0.8195], ["O", 0.9784, 0.0164, 0.7385], ["O", 0.733, 0.3933, 0.9093], ["O", 0.3151, 0.6619, 0.6185]]}, "structure_after_r2scan": {"lattice_angstrom": [[9.567, 5.524, 0.0], [-9.567, 5.524, 0.0], [0.0, 0.0, 48.514]], "sites_fractional": [["Ga", 0.0048, 0.4996, 0.568], ["Ga", 0.1591, 0.8274, 0.5778], ["Ga", 0.9943, 0.9981, 0.5805], ["Ga", 0.1693, 0.3333, 0.5804], ["Ga", 0.3373, 0.6703, 0.5803], ["Ga", 0.3309, 0.1612, 0.5789], ["Ga", 0.4953, 0.4985, 0.581], ["Ga", 0.6671, 0.8347, 0.5819], ["Ga", 0.5032, 0.0073, 0.5782], ["Ga", 0.6801, 0.3514, 0.5763], ["Ga", 0.8164, 0.6427, 0.5763], ["Ga", 0.8379, 0.1793, 0.579], ["N", 0.1716, 0.6683, 0.5642], ["N", 0.3288, 0.9944, 0.5652], ["N", 0.1646, 0.1639, 0.5661], ["N", 0.3324, 0.5014, 0.5659], ["N", 0.5027, 0.8373, 0.5663], ["N", 0.5003, 0.3329, 0.5662], ["N", 0.6615, 0.6659, 0.566], ["N", 0.8309, 0.0045, 0.5668], ["N", 0.6692, 0.1764, 0.5649], ["N", 0.8424, 0.5003, 0.5596], ["N", 0.9878, 0.8243, 0.5665], ["N", 0.0068, 0.3337, 0.5636], ["Ga", 0.1707, 0.6699, 0.5238], ["Ga", 0.3333, 1.0, 0.5251], ["Ga", 0.1661, 0.1662, 0.5258], ["Ga", 0.3331, 0.5001, 0.5259], ["Ga", 0.501, 0.8338, 0.5259], ["Ga", 0.499, 0.3334, 0.5256], ["Ga", 0.6647, 0.667, 0.5256], ["Ga", 0.8324, 0.9998, 0.5262], ["Ga", 0.6671, 0.1679, 0.525], ["Ga", 0.8327, 0.5001, 0.5212], ["Ga", 0.9978, 0.8324, 0.5256], ["Ga", 0.001, 0.3303, 0.5236], ["N", 0.0, 0.5, 0.5116], ["N", 0.1667, 0.8333, 0.5116], ["N", 0.0, 0.0, 0.5116], ["N", 0.1667, 0.3333, 0.5116], ["N", 0.3333, 0.6667, 0.5116], ["N", 0.3333, 0.1667, 0.5116], ["N", 0.5, 0.5, 0.5116], ["N", 0.6667, 0.8333, 0.5116], ["N", 0.5, 0.0, 0.5116], ["N", 0.6667, 0.3333, 0.5116], ["N", 0.8333, 0.6667, 0.5116], ["N", 0.8333, 0.1667, 0.5116], ["Ga", 0.0, 0.5, 0.4713], ["Ga", 0.1667, 0.8333, 0.4713], ["Ga", 0.0, 0.0, 0.4713], ["Ga", 0.1667, 0.3333, 0.4713], ["Ga", 0.3333, 0.6667, 0.4713], ["Ga", 0.3333, 0.1667, 0.4713], ["Ga", 0.5, 0.5, 0.4713], ["Ga", 0.6667, 0.8333, 0.4713], ["Ga", 0.5, 0.0, 0.4713], ["Ga", 0.6667, 0.3333, 0.4713], ["Ga", 0.8333, 0.6667, 0.4713], ["Ga", 0.8333, 0.1667, 0.4713], ["N", 0.1667, 0.6667, 0.4581], ["N", 0.3333, 1.0, 0.4581], ["N", 0.1667, 0.1667, 0.4581], ["N", 0.3333, 0.5, 0.4581], ["N", 0.5, 0.8333, 0.4581], ["N", 0.5, 0.3333, 0.4581], ["N", 0.6667, 0.6667, 0.4581], ["N", 0.8333, 1.0, 0.4581], ["N", 0.6667, 0.1667, 0.4581], ["N", 0.8333, 0.5, 0.4581], ["N", 0.0, 0.8333, 0.4581], ["N", 1.0, 0.3333, 0.4581], ["Ga", 0.1667, 0.6667, 0.4177], ["Ga", 0.3333, 1.0, 0.4177], ["Ga", 0.1667, 0.1667, 0.4177], ["Ga", 0.3333, 0.5, 0.4177], ["Ga", 0.5, 0.8333, 0.4177], ["Ga", 0.5, 0.3333, 0.4177], ["Ga", 0.6667, 0.6667, 0.4177], ["Ga", 0.8333, 1.0, 0.4177], ["Ga", 0.6667, 0.1667, 0.4177], ["Ga", 0.8333, 0.5, 0.4177], ["Ga", 0.0, 0.8333, 0.4177], ["Ga", 1.0, 0.3333, 0.4177], ["N", 0.0, 0.5, 0.4045], ["N", 0.1667, 0.8333, 0.4045], ["N", 0.0, 0.0, 0.4045], ["N", 0.1667, 0.3333, 0.4045], ["N", 0.3333, 0.6667, 0.4045], ["N", 0.3333, 0.1667, 0.4045], ["N", 0.5, 0.5, 0.4045], ["N", 0.6667, 0.8333, 0.4045], ["N", 0.5, 0.0, 0.4045], ["N", 0.6667, 0.3333, 0.4045], ["N", 0.8333, 0.6667, 0.4045], ["N", 0.8333, 0.1667, 0.4045], ["Ga", 0.0, 0.5, 0.3642], ["Ga", 0.1667, 0.8333, 0.3642], ["Ga", 0.0, 0.0, 0.3642], ["Ga", 0.1667, 0.3333, 0.3642], ["Ga", 0.3333, 0.6667, 0.3642], ["Ga", 0.3333, 0.1667, 0.3642], ["Ga", 0.5, 0.5, 0.3642], ["Ga", 0.6667, 0.8333, 0.3642], ["Ga", 0.5, 0.0, 0.3642], ["Ga", 0.6667, 0.3333, 0.3642], ["Ga", 0.8333, 0.6667, 0.3642], ["Ga", 0.8333, 0.1667, 0.3642], ["N", 0.1667, 0.6667, 0.351], ["N", 0.3333, 1.0, 0.351], ["N", 0.1667, 0.1667, 0.351], ["N", 0.3333, 0.5, 0.351], ["N", 0.5, 0.8333, 0.351], ["N", 0.5, 0.3333, 0.351], ["N", 0.6667, 0.6667, 0.351], ["N", 0.8333, 1.0, 0.351], ["N", 0.6667, 0.1667, 0.351], ["N", 0.8333, 0.5, 0.351], ["N", 0.0, 0.8333, 0.351], ["N", 1.0, 0.3333, 0.351], ["H", 0.3333, 1.0, 0.33], ["H", 0.1667, 0.1667, 0.33], ["H", 0.3333, 0.5, 0.33], ["H", 0.5, 0.8333, 0.33], ["H", 0.6667, 0.6667, 0.33], ["H", 0.6667, 0.1667, 0.33], ["H", 0.8333, 0.5, 0.33], ["H", 0.0, 0.8333, 0.33], ["H", 1.0, 0.3333, 0.33], ["Ga", 0.9992, 0.4943, 0.998], ["Ga", 0.1737, 0.8374, 0.9994], ["Ga", 0.9957, 0.996, 0.9985], ["Ga", 0.1643, 0.326, 0.9956], ["Ga", 0.3297, 0.6653, 0.999], ["Ga", 0.3321, 0.1663, 0.9979], ["Ga", 0.4999, 0.5016, 0.0077], ["Ga", 0.6662, 0.8342, 0.9998], ["Ga", 0.5009, 0.004, 0.0112], ["Ga", 0.6688, 0.3327, 0.0008], ["Ga", 0.8405, 0.6628, 0.9981], ["Ga", 0.8232, 0.1544, 0.9982], ["N", 0.1642, 0.6639, 0.0127], ["N", 0.3337, 0.0045, 0.0148], ["N", 0.1651, 0.1639, 0.0121], ["N", 0.3294, 0.4977, 0.0126], ["N", 0.4972, 0.8321, 0.014], ["N", 0.4995, 0.3332, 0.0134], ["N", 0.6713, 0.6675, 0.0127], ["N", 0.8309, 0.9962, 0.0138], ["N", 0.669, 0.1691, 0.0157], ["N", 0.836, 0.4978, 0.0134], ["N", 0.0032, 0.8325, 0.0125], ["N", 0.997, 0.3249, 0.0109], ["Ga", 0.1652, 0.666, 0.0527], ["Ga", 0.3297, 0.0004, 0.0548], ["Ga", 0.1656, 0.1665, 0.0522], ["Ga", 0.3296, 0.4987, 0.0535], ["Ga", 0.4996, 0.8302, 0.0545], ["Ga", 0.4996, 0.331, 0.054], ["Ga", 0.6703, 0.6689, 0.0537], ["Ga", 0.8341, 0.0006, 0.0532], ["Ga", 0.6708, 0.1701, 0.0552], ["Ga", 0.835, 0.5008, 0.053], ["Ga", 0.0003, 0.8337, 0.0525], ["Ga", 0.9999, 0.3322, 0.0517], ["N", 0.0, 0.5, 0.0667], ["N", 0.1667, 0.8333, 0.0667], ["N", 0.0, 0.0, 0.0667], ["N", 0.1667, 0.3333, 0.0667], ["N", 0.3333, 0.6667, 0.0667], ["N", 0.3333, 0.1667, 0.0667], ["N", 0.5, 0.5, 0.0667], ["N", 0.6667, 0.8333, 0.0667], ["N", 0.5, 0.0, 0.0667], ["N", 0.6667, 0.3333, 0.0667], ["N", 0.8333, 0.6667, 0.0667], ["N", 0.8333, 0.1667, 0.0667], ["Ga", 0.0, 0.5, 0.1071], ["Ga", 0.1667, 0.8333, 0.1071], ["Ga", 0.0, 0.0, 0.1071], ["Ga", 0.1667, 0.3333, 0.1071], ["Ga", 0.3333, 0.6667, 0.1071], ["Ga", 0.3333, 0.1667, 0.1071], ["Ga", 0.5, 0.5, 0.1071], ["Ga", 0.6667, 0.8333, 0.1071], ["Ga", 0.5, 0.0, 0.1071], ["Ga", 0.6667, 0.3333, 0.1071], ["Ga", 0.8333, 0.6667, 0.1071], ["Ga", 0.8333, 0.1667, 0.1071], ["N", 0.1667, 0.6667, 0.1203], ["N", 0.3333, 1.0, 0.1203], ["N", 0.1667, 0.1667, 0.1203], ["N", 0.3333, 0.5, 0.1203], ["N", 0.5, 0.8333, 0.1203], ["N", 0.5, 0.3333, 0.1203], ["N", 0.6667, 0.6667, 0.1203], ["N", 0.8333, 1.0, 0.1203], ["N", 0.6667, 0.1667, 0.1203], ["N", 0.8333, 0.5, 0.1203], ["N", 0.0, 0.8333, 0.1203], ["N", 1.0, 0.3333, 0.1203], ["Ga", 0.1667, 0.6667, 0.1606], ["Ga", 0.3333, 1.0, 0.1606], ["Ga", 0.1667, 0.1667, 0.1606], ["Ga", 0.3333, 0.5, 0.1606], ["Ga", 0.5, 0.8333, 0.1606], ["Ga", 0.5, 0.3333, 0.1606], ["Ga", 0.6667, 0.6667, 0.1606], ["Ga", 0.8333, 1.0, 0.1606], ["Ga", 0.6667, 0.1667, 0.1606], ["Ga", 0.8333, 0.5, 0.1606], ["Ga", 0.0, 0.8333, 0.1606], ["Ga", 1.0, 0.3333, 0.1606], ["N", 0.0, 0.5, 0.1738], ["N", 0.1667, 0.8333, 0.1738], ["N", 0.0, 0.0, 0.1738], ["N", 0.1667, 0.3333, 0.1738], ["N", 0.3333, 0.6667, 0.1738], ["N", 0.3333, 0.1667, 0.1738], ["N", 0.5, 0.5, 0.1738], ["N", 0.6667, 0.8333, 0.1738], ["N", 0.5, 0.0, 0.1738], ["N", 0.6667, 0.3333, 0.1738], ["N", 0.8333, 0.6667, 0.1738], ["N", 0.8333, 0.1667, 0.1738], ["Ga", 0.0, 0.5, 0.2141], ["Ga", 0.1667, 0.8333, 0.2141], ["Ga", 0.0, 0.0, 0.2141], ["Ga", 0.1667, 0.3333, 0.2141], ["Ga", 0.3333, 0.6667, 0.2141], ["Ga", 0.3333, 0.1667, 0.2141], ["Ga", 0.5, 0.5, 0.2141], ["Ga", 0.6667, 0.8333, 0.2141], ["Ga", 0.5, 0.0, 0.2141], ["Ga", 0.6667, 0.3333, 0.2141], ["Ga", 0.8333, 0.6667, 0.2141], ["Ga", 0.8333, 0.1667, 0.2141], ["N", 0.1667, 0.6667, 0.2273], ["N", 0.3333, 1.0, 0.2273], ["N", 0.1667, 0.1667, 0.2273], ["N", 0.3333, 0.5, 0.2273], ["N", 0.5, 0.8333, 0.2273], ["N", 0.5, 0.3333, 0.2273], ["N", 0.6667, 0.6667, 0.2273], ["N", 0.8333, 1.0, 0.2273], ["N", 0.6667, 0.1667, 0.2273], ["N", 0.8333, 0.5, 0.2273], ["N", 0.0, 0.8333, 0.2273], ["N", 1.0, 0.3333, 0.2273], ["H", 0.3333, 1.0, 0.2484], ["H", 0.1667, 0.1667, 0.2484], ["H", 0.3333, 0.5, 0.2484], ["H", 0.5, 0.8333, 0.2484], ["H", 0.6667, 0.6667, 0.2484], ["H", 0.6667, 0.1667, 0.2484], ["H", 0.8333, 0.5, 0.2484], ["H", 0.0, 0.8333, 0.2484], ["H", 1.0, 0.3333, 0.2484], ["O", 0.7417, 0.104, 0.7218], ["La", 0.907, 0.2325, 0.8153], ["La", 0.5022, 0.9175, 0.9478], ["O", 0.9695, 0.9849, 0.9616], ["La", 0.3658, 0.8979, 0.8722], ["O", 0.9869, 0.9846, 0.618], ["O", 0.0861, 0.4923, 0.8224], ["O", 0.1217, 0.7281, 0.8592], ["O", 0.501, 0.826, 0.7527], ["La", 0.223, 0.4539, 0.7853], ["O", 0.2976, 0.8999, 0.7143], ["O", 0.3408, 0.679, 0.9618], ["O", 0.8148, 0.4933, 0.7822], ["O", 0.7037, 0.2009, 0.8468], ["La", 0.7579, 0.0483, 0.875], ["La", 0.8204, 0.3015, 0.9348], ["O", 0.369, 0.8878, 0.8126], ["La", 0.1056, 0.5043, 0.6379], ["O", 0.1193, 0.8859, 0.7637], ["O", 0.3298, 0.1456, 0.6167], ["O", 0.848, 0.241, 0.6142], ["La", 0.9945, 0.9872, 0.7866], ["O", 0.5962, 0.3289, 0.7199], ["La", 0.7054, 0.8708, 0.7326], ["La", 0.1669, 0.1606, 0.6458], ["O", 0.0651, 0.1026, 0.8814], ["O", 0.6343, 0.82, 0.9632], ["O", 0.7616, 0.6383, 0.8555], ["O", 0.6616, 0.8325, 0.62], ["La", 0.9859, 0.6343, 0.75], ["O", 0.3902, 0.1736, 0.673], ["La", 0.1236, 0.7248, 0.8125], ["O", 0.1559, 0.1983, 0.694], ["O", 0.8283, 0.0021, 0.8298], ["O", 0.9624, 0.8031, 0.8153], ["La", 0.0809, 0.7005, 0.9352], ["La", 0.3193, 0.9304, 0.6442], ["O", 0.9207, 0.4347, 0.723], ["O", 0.5432, 0.5906, 0.9212], ["O", 0.3132, 0.0587, 0.8526], ["O", 0.2265, 0.8669, 0.9631], ["La", 0.1064, 0.9528, 0.712], ["La", 0.7849, 0.7885, 0.9349], ["O", 0.1909, 0.3312, 0.9583], ["La", 0.1292, 0.519, 0.8694], ["O", 0.693, 0.1141, 0.7922], ["La", 0.4875, 0.6502, 0.6501], ["La", 0.5948, 0.869, 0.8062], ["O", 0.2648, 0.7015, 0.9064], ["O", 0.9906, 0.2997, 0.7703], ["O", 0.5429, 0.8577, 0.8567], ["La", 0.7242, 0.2733, 0.7571], ["La", 0.5515, 0.3256, 0.637], ["O", 0.1299, 0.7879, 0.6148], ["La", 0.354, 0.9216, 0.7619], ["La", 0.3283, 0.6601, 0.7172], ["O", 0.9995, 0.4865, 0.9601], ["La", 0.7944, 0.4817, 0.6905], ["O", 0.5692, 0.0112, 0.9072], ["La", 0.705, 0.0601, 0.6414], ["La", 0.0105, 0.2532, 0.7242], ["O", 0.9269, 0.3512, 0.8891], ["La", 0.7165, 0.6141, 0.8069], ["La", 0.9692, 0.8683, 0.8652], ["O", 0.1953, 0.6519, 0.7664], ["O", 0.7646, 0.8526, 0.8897], ["O", 0.7491, 0.11, 0.9635], ["O", 0.3128, 0.4845, 0.8763], ["O", 0.5312, 0.6828, 0.7029], ["O", 0.1498, 0.3305, 0.6178], ["O", 0.5014, 0.921, 0.6677], ["O", 0.3444, 0.2675, 0.9057], ["La", 0.416, 0.3714, 0.7056], ["O", 0.8492, 0.6536, 0.9608], ["O", 0.4814, 0.1572, 0.7704], ["La", 0.5587, 0.6533, 0.8686], ["O", 0.7417, 0.5053, 0.6057], ["O", 0.5463, 0.3619, 0.8385], ["O", 0.7548, 0.8165, 0.7778], ["O", 0.1051, 0.9259, 0.6636], ["La", 0.2778, 0.2515, 0.8588], ["La", 0.5337, 0.1011, 0.7001], ["O", 0.661, 0.3144, 0.9643], ["O", 0.9169, 0.7186, 0.7124], ["O", 0.524, 0.635, 0.8186], ["O", 0.3449, 0.1737, 0.9611], ["O", 0.5195, 0.0407, 0.6155], ["O", 0.0214, 0.8469, 0.9121], ["O", 0.474, 0.4825, 0.6183], ["O", 0.142, 0.2418, 0.8122], ["O", 0.5789, 0.4852, 0.6709], ["La", 0.15, 0.0968, 0.9295], ["O", 0.2674, 0.4358, 0.7376], ["La", 0.5238, 0.3693, 0.9358], ["La", 0.3105, 0.5186, 0.9278], ["La", 0.9351, 0.7613, 0.638], ["O", 0.9606, 0.581, 0.6555], ["O", 0.2573, 0.5446, 0.6727], ["O", 0.6852, 0.2472, 0.6655], ["La", 0.7472, 0.416, 0.8649], ["La", 0.5058, 0.1531, 0.8185], ["O", 0.9647, 0.0276, 0.739], ["O", 0.6907, 0.3757, 0.9084], ["O", 0.3205, 0.6719, 0.618]]}, "definitions": "The barrier for holes is the channel's valence edge less the insulator's, and that for electrons is the insulator's conduction edge less the channel's. By our own rule, the glass's valence edge passes over one filled level for every 20 anions, which in oxides usually puts it 0.2 to 0.7 eV under the highest, and with nitrogen can put it further. Its conduction edge passes over up to as many empty levels that are spread over fewer than ten atoms.", "notes_on_the_results": {"known_limit": "Against 12 measured cases on GaN and SiC, ten of this method's conduction edges were within about 0.8 eV, as often high as low. MgO's was about 3 eV too low, and that of an oxide of Al and Ti 1.5 eV too high. So a change in the barrier for electrons between insulators was no better than predicting none. "}, "run_times": ["r²SCAN and HSE06 on the channel's crystal (4 atoms): 11 s on 16 vCPUs (Intel Xeon).", "melt, quench and vibrations of the glass with PET-MAD, 6 runs (90 atoms): 837 to 2,904 s each on 4 vCPUs (AMD EPYC, Intel Xeon).", "r²SCAN relaxation of the glass in the DFT code, 6 runs (90 atoms): 275 to 450 s each on 16 vCPUs (AMD EPYC, Intel Xeon).", "levels of the glass in the DFT code, once with HSE06 and twice with dielectric-dependent PBE0, 6 runs (90 atoms): 260 to 976 s each on 16 vCPUs (AMD EPYC, Intel Xeon).", "melt and quench of the insulator on the channel with PET-MAD, 10 runs (272 atoms): 720 to 1,676 s each on 16 vCPUs (AMD EPYC, Intel Xeon).", "r²SCAN relaxation of the stack in the DFT code, 10 runs (362 atoms): 580 to 2,329 s each on 16 vCPUs (AMD EPYC, Intel Xeon)."]}